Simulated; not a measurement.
{"formula": "CoCm2(SO4)2(TeO3)2", "space_group": "P-1", "property": "electric field gradients and quadrupole couplings", "method": {"name": "r²SCAN+U (U = 2.3 eV on Co)", "program": "dft", "known_error": "In our tests on 74 crystals, none a known magnet or with a U, 83 quadrupole couplings lay typically 10% from the measured ones, but small ones can be far off, and in four salts with nearly degenerate d orbitals Fe's Mössbauer splittings were mostly 1.6 to 3 times too large."}, "notes": ["The gradients are for atoms at rest. Vzz is the tensor's principal value of largest size. A coupling is the size of eQVzz/h, for the isotope's tabulated quadrupole moment Q (Stone, IAEA, INDC(NDS)-0833, 2021). A site's number counts its element's sites in the structure's order.", "Spin–orbit coupling is left out, which can move the gradients at and beside Cm and Te. In our tests it moved some heavy elements' by next to nothing, and Bi's in Bi₂Se₃ by over half.", "The gradients are those of the magnetic state, whose order, uneven filling of the orbitals or slight distortion can give a site a gradient or an asymmetry that the structure's symmetry forbids. Where it makes a site's atoms differ, the largest is given. An NQR line leaves out the hyperfine field of that order, which would split it.", "The remaining notes are on the crystal's structure and ground state.", "Nearly all the compounds of Cm from which the hull is built are copies of like elements' compounds, so a missing competing phase is likelier than usual.", "In our tests on oxides, the gap in r²SCAN with a U missed measured ones by 0.5 eV on average, and was about as often too wide as too narrow.", "With spin–orbit coupling a gap in r²SCAN+U is usually too narrow, so it needn't be nearer the real one than the gap without.", "r²SCAN+U can choose the wrong magnetic order, or give one to a crystal that really has none."], "caution": "Some of these results are doubtful; see the notes after them.", "values": {"sites": {"Co": {"Vzz_1e21_V_per_m2": 10.2, "asymmetry": 0.45, "Vzz_axis": "at 66° to its shortest bond (to O)", "isotope": "59Co", "quadrupole_coupling_size_MHz": 104, "highest_NQR_line_MHz": 21.8}, "Cm": {"Vzz_1e21_V_per_m2": null}, "Te": {"Vzz_1e21_V_per_m2": -48.4, "asymmetry": 0.14}, "S": {"Vzz_1e21_V_per_m2": 2.01, "asymmetry": 0.61, "isotope": "33S", "quadrupole_coupling_size_MHz": 3.37, "highest_NQR_line_MHz": 1.79}, "O1": {"Vzz_1e21_V_per_m2": 12.8, "asymmetry": 0.12, "isotope": "17O", "quadrupole_coupling_size_MHz": 7.91, "highest_NQR_line_MHz": 2.37}, "O2": {"Vzz_1e21_V_per_m2": 13.8, "asymmetry": 0.13, "isotope": "17O", "quadrupole_coupling_size_MHz": 8.52, "highest_NQR_line_MHz": 2.55}, "O3": {"Vzz_1e21_V_per_m2": 13.1, "asymmetry": 0.17, "isotope": "17O", "quadrupole_coupling_size_MHz": 8.13, "highest_NQR_line_MHz": 2.42}, "O4": {"Vzz_1e21_V_per_m2": 10.3, "asymmetry": 0.15, "isotope": "17O", "quadrupole_coupling_size_MHz": 6.4, "highest_NQR_line_MHz": 1.91}, "O5": {"Vzz_1e21_V_per_m2": 9.93, "asymmetry": 0.06, "isotope": "17O", "quadrupole_coupling_size_MHz": 6.14, "highest_NQR_line_MHz": 1.84}, "O6": {"Vzz_1e21_V_per_m2": 10.0, "asymmetry": 0.5, "isotope": "17O", "quadrupole_coupling_size_MHz": 6.19, "highest_NQR_line_MHz": 1.78}, "O7": {"Vzz_1e21_V_per_m2": 13.6, "asymmetry": 0.1, "isotope": "17O", "quadrupole_coupling_size_MHz": 8.42, "highest_NQR_line_MHz": 2.52}}}, "structure": {"cell": {"a": 5.352, "b": 7.962, "c": 8.227, "alpha": 64.48, "beta": 72.65, "gamma": 86.31}, "sites": [["Co", "1a", 0, 0, 0], ["Cm", "2i", 0.088, 0.2505, 0.5177], ["Te", "2i", 0.4814, 0.7326, 0.1554], ["S", "2i", 0.2234, 0.7523, 0.754], ["O", "2i", 0.0792, 0.5946, 0.7646], ["O", "2i", 0.1212, 0.7793, 0.9273], ["O", "2i", 0.1826, 0.92, 0.588], ["O", "2i", 0.2536, 0.9237, 0.1625], ["O", "2i", 0.2555, 0.5666, 0.3907], ["O", "2i", 0.2798, 0.1914, 0.7575], ["O", "2i", 0.5053, 0.7226, 0.7225]], "relaxed_in": "r²SCAN+U (U = 2.3 eV on Co)", "starting_structure": "a guess, made by putting other elements into another crystal's structure, with its cell estimated from like compounds, by learned potentials and a fit to DFT's volumes"}, "ground_state": {"method": "r²SCAN+U", "program": "dft", "energy_above_hull_meV_per_atom": 0, "magnetic_order": "ferrimagnetic", "kind_of_order_is_decided_in_this_method": false}, "notes_on_the_results": {"notes": ["In 10²¹ V/m², Vzz comes out as +10.4 (asymmetry 0.96) at Cm. That isn't given as a value, since the f shell may be partly filled, and this calculation can't be relied on for which of its orbitals are filled.", "By Löwdin's projections, Co's d orbitals hold 7.22 electrons, and dxy + dx²−y² − (dxz + dyz)/2 − dz² is +0.38, with z along the axis of Vzz. These counts move charge from anions to cations, so they compare only between sites with like neighbours, and to about 0.03 electron. A positive imbalance makes Vzz more positive, but uneven p orbitals, which aren't counted, often outweigh it.", "Where the asymmetry is near 1, Vzz's sign and axis say little.", "The remaining notes are on the crystal's structure and ground state.", "The magnetic order is undecided, since the lowest states are too close to rank with confidence.", "The gap depends on the order: in r²SCAN+U and on the same k-points, another state, with opposed spins and no net moment, has a gap that is 0.10 eV wider.", "The electrons with a U may settle in several states, and this is the lowest that a search found in this cell."]}, "run_times": {"this_property": ["r²SCAN+U single point with electric field gradients (21 atoms, 160 k-points, spin-polarised): 3.0 min on 16 vCPUs (Intel Xeon).", "r²SCAN+U single point (21 atoms, 160 k-points, spin-polarised): 3.8 min on 16 vCPUs (Intel Xeon).", "Together these used 1.8 vCPU-hours."]}}